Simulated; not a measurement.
{"material": "amorphous Ta₀.₉Ca₀.₁O₂.₃₅ on GaN", "family": "amorphous insulators on GaN and silicon carbide", "design": {"channel": "GaN", "host": "Ta", "guest": "Ca", "share": 0.1, "nitrogen": 0}, "what": "one periodic stack of amorphous Ta₀.₉Ca₀.₁O₂.₃₅ and GaN(0001), with two interfaces", "formula": "Ca3Ga120Ta28H18N120O82", "method": "Quenched from the melt with the learned potential PET-MAD, and partly relaxed in r²SCAN with the channel's inner planes held. The barriers use this stack's line-up, HSE06 edges for the channel, and dielectric-dependent PBE0 edges for the vibrating glass. The channel is two mirrored halves, whose backs are capped with hydrogen and face each other across a gap.", "check_against_measurements": {"summary": "Barriers for holes were compared with 18 photoemission values from three groups, mostly of simple oxides on GaN. A change of insulator within one group's values was 0.63 eV off, against 1.03 eV for predicting no change, but among the metal oxides alone it was hardly better than predicting no change. Barriers for electrons failed the same check (1.6 eV off, no better than no change), and oxynitrides, the interface's own dipole and the other properties are unchecked.", "properties": {"barrier for holes": {"bar": "missed, with an error in a change of 0.63 eV, where 0.5 was allowed and predicting no change gives 1.03", "least_change_taken_as_resolved": "0.65 eV"}}, "failed": {"barrier for electrons": "an error in a change of 1.63 eV, against a bar of 0.50 and 1.60 for predicting no change"}}, "known_limit": "Against 12 measured cases on GaN and SiC, ten of this method's conduction edges were within about 0.8 eV, as often high as low. MgO's was about 3 eV too low, and that of an oxide of Al and Ti 1.5 eV too high. So a change in the barrier for electrons between insulators was no better than predicting none.", "caveats": ["By our own rule, a cell is partly crystallised if its cations' strongest Bragg peak is over half a perfect crystal's. Glassy ones have 0.15 to 0.4 of it, and some lie between.", "The hybrid's gaps of these glasses can miss those of real films by about 2 eV either way. Silica's is 9.9 eV against a measured 8.9 (Afanas'ev and Stesmans, 2000), and MgO's barriers on GaN are 2.3 eV for holes and 0.1 for electrons, against a measured 1.2 and 2.8 (Supardan and colleagues, 2019)."], "against_photoemission": "This very pair wasn't compared. In the check's Ta₂O₅ on GaN, the insulator's conduction edge over the channel's valence edge is 0.78 eV above one group's measured value, and the barrier for holes is 0.44 eV above one group's measured value. This design may miss by another amount.", "quench_ps": 13.8, "partly_crystallised": false, "strongest_bragg_peak_of_the_cations": 0.282, "barriers_ev": {"electrons": 1.409, "holes": 1.163}, "r2scan_gap_at_one_k_point_ev": 1.812, "largest_force_left_ev_angstrom": 0.086, "structure_from_learned_potential": {"lattice_angstrom": [[9.567, 5.524, 0.0], [-9.567, 5.524, 0.0], [0.0, 0.0, 48.063]], "sites_fractional": [["Ga", 0.0013, 0.504, 0.5845], ["Ga", 0.1708, 0.8384, 0.5835], ["Ga", 0.0011, 0.0096, 0.5864], ["Ga", 0.1677, 0.3372, 0.5844], ["Ga", 0.3358, 0.6702, 0.5837], ["Ga", 0.3324, 0.1722, 0.5822], ["Ga", 0.5043, 0.5022, 0.5837], ["Ga", 0.6682, 0.8358, 0.5833], ["Ga", 0.5019, 0.003, 0.5832], ["Ga", 0.6668, 0.3332, 0.5825], ["Ga", 0.8382, 0.672, 0.5821], ["Ga", 0.8329, 0.1678, 0.5836], ["N", 0.1685, 0.6696, 0.5705], ["N", 0.3353, 0.0044, 0.5703], ["N", 0.1679, 0.1721, 0.57], ["N", 0.3372, 0.5041, 0.5714], ["N", 0.502, 0.8369, 0.5705], ["N", 0.5014, 0.3362, 0.5696], ["N", 0.6704, 0.6699, 0.5698], ["N", 0.8322, 0.001, 0.5702], ["N", 0.6667, 0.1666, 0.5697], ["N", 0.8335, 0.502, 0.5707], ["N", 0.0046, 0.8413, 0.5714], ["N", 0.0003, 0.3385, 0.5706], ["Ga", 0.1668, 0.6668, 0.5299], ["Ga", 0.3337, 0.0005, 0.5297], ["Ga", 0.1661, 0.1671, 0.5299], ["Ga", 0.3337, 0.5001, 0.5303], ["Ga", 0.5006, 0.8339, 0.5298], ["Ga", 0.5002, 0.3339, 0.5295], ["Ga", 0.667, 0.6671, 0.5296], ["Ga", 0.8335, 0.0001, 0.5301], ["Ga", 0.667, 0.1662, 0.5295], ["Ga", 0.8336, 0.5, 0.5298], ["Ga", 0.0011, 0.8356, 0.5303], ["Ga", 0.0001, 0.3341, 0.5301], ["N", 0.0, 0.5, 0.5164], ["N", 0.1667, 0.8333, 0.5164], ["N", 0.0, 0.0, 0.5164], ["N", 0.1667, 0.3333, 0.5164], ["N", 0.3333, 0.6667, 0.5164], ["N", 0.3333, 0.1667, 0.5164], ["N", 0.5, 0.5, 0.5164], ["N", 0.6667, 0.8333, 0.5164], ["N", 0.5, 0.0, 0.5164], ["N", 0.6667, 0.3333, 0.5164], ["N", 0.8333, 0.6667, 0.5164], ["N", 0.8333, 0.1667, 0.5164], ["Ga", 0.0, 0.5, 0.4757], ["Ga", 0.1667, 0.8333, 0.4757], ["Ga", 0.0, 0.0, 0.4757], ["Ga", 0.1667, 0.3333, 0.4757], ["Ga", 0.3333, 0.6667, 0.4757], ["Ga", 0.3333, 0.1667, 0.4757], ["Ga", 0.5, 0.5, 0.4757], ["Ga", 0.6667, 0.8333, 0.4757], ["Ga", 0.5, 0.0, 0.4757], ["Ga", 0.6667, 0.3333, 0.4757], ["Ga", 0.8333, 0.6667, 0.4757], ["Ga", 0.8333, 0.1667, 0.4757], ["N", 0.1667, 0.6667, 0.4624], ["N", 0.3333, 1.0, 0.4624], ["N", 0.1667, 0.1667, 0.4624], ["N", 0.3333, 0.5, 0.4624], ["N", 0.5, 0.8333, 0.4624], ["N", 0.5, 0.3333, 0.4624], ["N", 0.6667, 0.6667, 0.4624], ["N", 0.8333, 1.0, 0.4624], ["N", 0.6667, 0.1667, 0.4624], ["N", 0.8333, 0.5, 0.4624], ["N", 0.0, 0.8333, 0.4624], ["N", 1.0, 0.3333, 0.4624], ["Ga", 0.1667, 0.6667, 0.4217], ["Ga", 0.3333, 1.0, 0.4217], ["Ga", 0.1667, 0.1667, 0.4217], ["Ga", 0.3333, 0.5, 0.4217], ["Ga", 0.5, 0.8333, 0.4217], ["Ga", 0.5, 0.3333, 0.4217], ["Ga", 0.6667, 0.6667, 0.4217], ["Ga", 0.8333, 1.0, 0.4217], ["Ga", 0.6667, 0.1667, 0.4217], ["Ga", 0.8333, 0.5, 0.4217], ["Ga", 0.0, 0.8333, 0.4217], ["Ga", 1.0, 0.3333, 0.4217], ["N", 0.0, 0.5, 0.4083], ["N", 0.1667, 0.8333, 0.4083], ["N", 0.0, 0.0, 0.4083], ["N", 0.1667, 0.3333, 0.4083], ["N", 0.3333, 0.6667, 0.4083], ["N", 0.3333, 0.1667, 0.4083], ["N", 0.5, 0.5, 0.4083], ["N", 0.6667, 0.8333, 0.4083], ["N", 0.5, 0.0, 0.4083], ["N", 0.6667, 0.3333, 0.4083], ["N", 0.8333, 0.6667, 0.4083], ["N", 0.8333, 0.1667, 0.4083], ["Ga", 0.0, 0.5, 0.3676], ["Ga", 0.1667, 0.8333, 0.3676], ["Ga", 0.0, 0.0, 0.3676], ["Ga", 0.1667, 0.3333, 0.3676], ["Ga", 0.3333, 0.6667, 0.3676], ["Ga", 0.3333, 0.1667, 0.3676], ["Ga", 0.5, 0.5, 0.3676], ["Ga", 0.6667, 0.8333, 0.3676], ["Ga", 0.5, 0.0, 0.3676], ["Ga", 0.6667, 0.3333, 0.3676], ["Ga", 0.8333, 0.6667, 0.3676], ["Ga", 0.8333, 0.1667, 0.3676], ["N", 0.1667, 0.6667, 0.3543], ["N", 0.3333, 1.0, 0.3543], ["N", 0.1667, 0.1667, 0.3543], ["N", 0.3333, 0.5, 0.3543], ["N", 0.5, 0.8333, 0.3543], ["N", 0.5, 0.3333, 0.3543], ["N", 0.6667, 0.6667, 0.3543], ["N", 0.8333, 1.0, 0.3543], ["N", 0.6667, 0.1667, 0.3543], ["N", 0.8333, 0.5, 0.3543], ["N", 0.0, 0.8333, 0.3543], ["N", 1.0, 0.3333, 0.3543], ["H", 0.3333, 1.0, 0.3331], ["H", 0.1667, 0.1667, 0.3331], ["H", 0.3333, 0.5, 0.3331], ["H", 0.5, 0.8333, 0.3331], ["H", 0.6667, 0.6667, 0.3331], ["H", 0.6667, 0.1667, 0.3331], ["H", 0.8333, 0.5, 0.3331], ["H", 0.0, 0.8333, 0.3331], ["H", 1.0, 0.3333, 0.3331], ["Ga", 0.0015, 0.5, 0.0005], ["Ga", 0.1696, 0.8295, 0.9997], ["Ga", 0.9992, 0.9993, 0.0006], ["Ga", 0.1709, 0.3331, 0.0005], ["Ga", 0.3328, 0.662, 0.9995], ["Ga", 0.3321, 0.1627, 0.0019], ["Ga", 0.4996, 0.5029, 0.0016], ["Ga", 0.6679, 0.8299, 0.9993], ["Ga", 0.5003, 0.9993, 0.9996], ["Ga", 0.6673, 0.3317, 0.0017], ["Ga", 0.8303, 0.6632, 0.0008], ["Ga", 0.8308, 0.1626, 0.0003], ["N", 0.1681, 0.6652, 0.014], ["N", 0.3333, 0.9956, 0.0142], ["N", 0.1655, 0.1643, 0.0138], ["N", 0.3325, 0.4989, 0.0149], ["N", 0.5007, 0.8314, 0.0119], ["N", 0.4995, 0.3335, 0.013], ["N", 0.6673, 0.6669, 0.0147], ["N", 0.8316, 0.9977, 0.0138], ["N", 0.6664, 0.1638, 0.0141], ["N", 0.8346, 0.4991, 0.0137], ["N", 0.0016, 0.8314, 0.0119], ["N", 0.9997, 0.33, 0.0121], ["Ga", 0.1675, 0.6669, 0.0541], ["Ga", 0.3335, 0.9987, 0.0543], ["Ga", 0.1664, 0.1665, 0.0542], ["Ga", 0.3332, 0.5004, 0.0546], ["Ga", 0.5002, 0.833, 0.0532], ["Ga", 0.5, 0.3337, 0.0541], ["Ga", 0.6668, 0.6673, 0.0545], ["Ga", 0.8326, 0.9994, 0.054], ["Ga", 0.6664, 0.1656, 0.0543], ["Ga", 0.8339, 0.5002, 0.0542], ["Ga", 0.0007, 0.8332, 0.0535], ["Ga", 0.0, 0.3328, 0.0536], ["N", 0.0, 0.5, 0.0674], ["N", 0.1667, 0.8333, 0.0674], ["N", 0.0, 0.0, 0.0674], ["N", 0.1667, 0.3333, 0.0674], ["N", 0.3333, 0.6667, 0.0674], ["N", 0.3333, 0.1667, 0.0674], ["N", 0.5, 0.5, 0.0674], ["N", 0.6667, 0.8333, 0.0674], ["N", 0.5, 0.0, 0.0674], ["N", 0.6667, 0.3333, 0.0674], ["N", 0.8333, 0.6667, 0.0674], ["N", 0.8333, 0.1667, 0.0674], ["Ga", 0.0, 0.5, 0.1081], ["Ga", 0.1667, 0.8333, 0.1081], ["Ga", 0.0, 0.0, 0.1081], ["Ga", 0.1667, 0.3333, 0.1081], ["Ga", 0.3333, 0.6667, 0.1081], ["Ga", 0.3333, 0.1667, 0.1081], ["Ga", 0.5, 0.5, 0.1081], ["Ga", 0.6667, 0.8333, 0.1081], ["Ga", 0.5, 0.0, 0.1081], ["Ga", 0.6667, 0.3333, 0.1081], ["Ga", 0.8333, 0.6667, 0.1081], ["Ga", 0.8333, 0.1667, 0.1081], ["N", 0.1667, 0.6667, 0.1214], ["N", 0.3333, 1.0, 0.1214], ["N", 0.1667, 0.1667, 0.1214], ["N", 0.3333, 0.5, 0.1214], ["N", 0.5, 0.8333, 0.1214], ["N", 0.5, 0.3333, 0.1214], ["N", 0.6667, 0.6667, 0.1214], ["N", 0.8333, 1.0, 0.1214], ["N", 0.6667, 0.1667, 0.1214], ["N", 0.8333, 0.5, 0.1214], ["N", 0.0, 0.8333, 0.1214], ["N", 1.0, 0.3333, 0.1214], ["Ga", 0.1667, 0.6667, 0.1621], ["Ga", 0.3333, 1.0, 0.1621], ["Ga", 0.1667, 0.1667, 0.1621], ["Ga", 0.3333, 0.5, 0.1621], ["Ga", 0.5, 0.8333, 0.1621], ["Ga", 0.5, 0.3333, 0.1621], ["Ga", 0.6667, 0.6667, 0.1621], ["Ga", 0.8333, 1.0, 0.1621], ["Ga", 0.6667, 0.1667, 0.1621], ["Ga", 0.8333, 0.5, 0.1621], ["Ga", 0.0, 0.8333, 0.1621], ["Ga", 1.0, 0.3333, 0.1621], ["N", 0.0, 0.5, 0.1754], ["N", 0.1667, 0.8333, 0.1754], ["N", 0.0, 0.0, 0.1754], ["N", 0.1667, 0.3333, 0.1754], ["N", 0.3333, 0.6667, 0.1754], ["N", 0.3333, 0.1667, 0.1754], ["N", 0.5, 0.5, 0.1754], ["N", 0.6667, 0.8333, 0.1754], ["N", 0.5, 0.0, 0.1754], ["N", 0.6667, 0.3333, 0.1754], ["N", 0.8333, 0.6667, 0.1754], ["N", 0.8333, 0.1667, 0.1754], ["Ga", 0.0, 0.5, 0.2161], ["Ga", 0.1667, 0.8333, 0.2161], ["Ga", 0.0, 0.0, 0.2161], ["Ga", 0.1667, 0.3333, 0.2161], ["Ga", 0.3333, 0.6667, 0.2161], ["Ga", 0.3333, 0.1667, 0.2161], ["Ga", 0.5, 0.5, 0.2161], ["Ga", 0.6667, 0.8333, 0.2161], ["Ga", 0.5, 0.0, 0.2161], ["Ga", 0.6667, 0.3333, 0.2161], ["Ga", 0.8333, 0.6667, 0.2161], ["Ga", 0.8333, 0.1667, 0.2161], ["N", 0.1667, 0.6667, 0.2295], ["N", 0.3333, 1.0, 0.2295], ["N", 0.1667, 0.1667, 0.2295], ["N", 0.3333, 0.5, 0.2295], ["N", 0.5, 0.8333, 0.2295], ["N", 0.5, 0.3333, 0.2295], ["N", 0.6667, 0.6667, 0.2295], ["N", 0.8333, 1.0, 0.2295], ["N", 0.6667, 0.1667, 0.2295], ["N", 0.8333, 0.5, 0.2295], ["N", 0.0, 0.8333, 0.2295], ["N", 1.0, 0.3333, 0.2295], ["H", 0.3333, 1.0, 0.2507], ["H", 0.1667, 0.1667, 0.2507], ["H", 0.3333, 0.5, 0.2507], ["H", 0.5, 0.8333, 0.2507], ["H", 0.6667, 0.6667, 0.2507], ["H", 0.6667, 0.1667, 0.2507], ["H", 0.8333, 0.5, 0.2507], ["H", 0.0, 0.8333, 0.2507], ["H", 1.0, 0.3333, 0.2507], ["O", 0.3152, 0.1204, 0.9648], ["O", 0.1906, 0.0037, 0.9167], ["O", 0.8513, 0.693, 0.6226], ["O", 0.2858, 0.3103, 0.7484], ["Ta", 0.5048, 0.833, 0.9069], ["O", 0.0765, 0.3474, 0.726], ["O", 0.0558, 0.8738, 0.6732], ["O", 0.3366, 0.1474, 0.8766], ["Ta", 0.1627, 0.6366, 0.9375], ["Ta", 0.0203, 0.6935, 0.6453], ["Ta", 0.8447, 0.005, 0.938], ["O", 0.2967, 0.0831, 0.7621], ["O", 0.3491, 0.34, 0.8067], ["Ca", 0.6245, 0.6668, 0.759], ["Ta", 0.4606, 0.3822, 0.6951], ["O", 0.2775, 0.2951, 0.9114], ["O", 0.0692, 0.9914, 0.7194], ["O", 0.161, 0.2059, 0.8568], ["O", 0.007, 0.1021, 0.6739], ["O", 0.7877, 0.6445, 0.9635], ["O", 0.3467, 0.7098, 0.6214], ["O", 0.6635, 0.0059, 0.9183], ["O", 0.0618, 0.1906, 0.7901], ["O", 0.4568, 0.4013, 0.861], ["Ta", 0.5856, 0.9055, 0.7072], ["O", 0.9515, 0.4032, 0.863], ["O", 0.8035, 0.1358, 0.9607], ["O", 0.498, 0.1567, 0.9189], ["O", 0.5008, 0.0199, 0.9612], ["O", 0.7737, 0.62, 0.9084], ["O", 0.3378, 0.8295, 0.9177], ["O", 0.3517, 0.0071, 0.6665], ["Ta", 0.9964, 0.2158, 0.6418], ["O", 0.5361, 0.0188, 0.7265], ["O", 0.5446, 0.5143, 0.6212], ["O", 0.6787, 0.7891, 0.7986], ["O", 0.1988, 0.8221, 0.9605], ["O", 0.68, 0.3123, 0.9643], ["O", 0.7018, 0.7547, 0.8554], ["Ta", 0.3877, 0.9878, 0.7545], ["O", 0.3897, 0.5553, 0.7686], ["O", 0.5382, 0.2915, 0.6719], ["Ta", 0.2912, 0.6426, 0.782], ["Ta", 0.2234, 0.1992, 0.7814], ["O", 0.884, 0.5919, 0.6735], ["O", 0.781, 0.8376, 0.9138], ["O", 0.4991, 0.6697, 0.9196], ["O", 0.6542, 0.8014, 0.6216], ["O", 0.523, 0.458, 0.9216], ["O", 0.8903, 0.6327, 0.8628], ["O", 0.7802, 0.9918, 0.7075], ["Ta", 0.334, 0.2216, 0.8376], ["O", 0.5097, 0.8245, 0.8699], ["O", 0.6926, 0.8308, 0.9606], ["Ta", 0.6709, 0.6542, 0.9375], ["O", 0.2157, 0.5157, 0.9178], ["O", 0.6417, 0.2928, 0.6198], ["O", 0.0023, 0.9297, 0.8766], ["Ta", 0.3251, 0.0024, 0.9394], ["O", 0.5355, 0.7569, 0.7287], ["Ca", 0.0099, 0.3214, 0.8222], ["Ta", 0.8767, 0.4737, 0.8855], ["O", 0.0305, 0.6048, 0.9091], ["O", 0.3253, 0.8374, 0.778], ["O", 0.8501, 0.5112, 0.7256], ["O", 0.4145, 0.7074, 0.8163], ["O", 0.1528, 0.3507, 0.6219], ["O", 0.0019, 0.0543, 0.6219], ["Ta", 0.6723, 0.1888, 0.9379], ["O", 0.3125, 0.6349, 0.9618], ["O", 0.2202, 0.0778, 0.8137], ["O", 0.5, 0.1983, 0.8312], ["O", 0.639, 0.999, 0.8268], ["O", 0.9813, 0.3295, 0.6679], ["O", 0.2232, 0.6068, 0.7433], ["Ta", 0.2136, 0.992, 0.6962], ["O", 0.9844, 0.114, 0.9113], ["O", 0.8361, 0.1774, 0.6213], ["O", 0.787, 0.8004, 0.6703], ["O", 0.501, 0.5457, 0.9644], ["Ta", 0.4912, 0.3261, 0.892], ["O", 0.9974, 0.5535, 0.6217], ["Ta", 0.3454, 0.8326, 0.6467], ["O", 0.5831, 0.4588, 0.725], ["Ta", 0.6843, 0.673, 0.6401], ["O", 0.607, 0.5481, 0.6749], ["O", 0.5549, 0.1111, 0.7766], ["O", 0.973, 0.0101, 0.963], ["Ta", 0.335, 0.4611, 0.9359], ["O", 0.3145, 0.1906, 0.6992], ["Ta", 0.4847, 0.1765, 0.6402], ["Ta", 0.1401, 0.117, 0.8916], ["O", 0.2687, 0.9018, 0.7214], ["O", 0.7939, 0.2883, 0.8123], ["Ta", 0.9181, 0.9437, 0.6942], ["O", 0.3477, 0.1853, 0.6211], ["O", 0.0261, 0.5267, 0.9629], ["O", 0.4778, 0.0027, 0.623], ["O", 0.2183, 0.3474, 0.9635], ["Ca", 0.0045, 0.4722, 0.701], ["Ta", 0.7717, 0.5887, 0.7054], ["Ta", 0.8391, 0.7557, 0.8781], ["O", 0.668, 0.3691, 0.8808], ["Ta", 0.5955, 0.8084, 0.8292], ["O", 0.809, 0.3195, 0.9152], ["Ta", 0.2567, 0.4537, 0.7331], ["Ta", 0.6192, 0.149, 0.8129], ["O", 0.8134, 0.7512, 0.7238], ["O", 0.1387, 0.5174, 0.7999], ["O", 0.1751, 0.7048, 0.6671], ["O", 0.3478, 0.4673, 0.698], ["O", 0.4857, 0.8484, 0.6729], ["O", 0.1798, 0.8385, 0.6228]]}, "structure_after_r2scan": {"lattice_angstrom": [[9.567, 5.524, 0.0], [-9.567, 5.524, 0.0], [0.0, 0.0, 48.063]], "sites_fractional": [["Ga", 0.9974, 0.5007, 0.5839], ["Ga", 0.1666, 0.8343, 0.5839], ["Ga", 0.9984, 0.0043, 0.5858], ["Ga", 0.1633, 0.3326, 0.5848], ["Ga", 0.3322, 0.6678, 0.5839], ["Ga", 0.3293, 0.1683, 0.5826], ["Ga", 0.4997, 0.4976, 0.5825], ["Ga", 0.6652, 0.832, 0.5843], ["Ga", 0.4981, 0.0, 0.5846], ["Ga", 0.662, 0.3289, 0.5838], ["Ga", 0.8331, 0.6679, 0.5821], ["Ga", 0.8297, 0.1643, 0.583], ["N", 0.1654, 0.6668, 0.5705], ["N", 0.3321, 0.0006, 0.5708], ["N", 0.165, 0.1686, 0.5701], ["N", 0.3324, 0.5008, 0.5715], ["N", 0.4999, 0.8348, 0.5712], ["N", 0.4981, 0.3316, 0.5696], ["N", 0.6663, 0.6672, 0.5697], ["N", 0.829, 0.9966, 0.5703], ["N", 0.6627, 0.1635, 0.5702], ["N", 0.8283, 0.4976, 0.5708], ["N", 0.0008, 0.8364, 0.5712], ["N", 0.9973, 0.3352, 0.5705], ["Ga", 0.1664, 0.6667, 0.5299], ["Ga", 0.3334, 0.0001, 0.53], ["Ga", 0.1661, 0.1669, 0.5299], ["Ga", 0.3327, 0.4997, 0.5303], ["Ga", 0.5007, 0.8342, 0.5302], ["Ga", 0.5, 0.3329, 0.5295], ["Ga", 0.6668, 0.6673, 0.5295], ["Ga", 0.8329, 0.9992, 0.5301], ["Ga", 0.6661, 0.1659, 0.5299], ["Ga", 0.8325, 0.4992, 0.5299], ["Ga", 0.0007, 0.8349, 0.5302], ["Ga", 0.9998, 0.3338, 0.5301], ["N", 0.0, 0.5, 0.5164], ["N", 0.1667, 0.8333, 0.5164], ["N", 0.0, 0.0, 0.5164], ["N", 0.1667, 0.3333, 0.5164], ["N", 0.3333, 0.6667, 0.5164], ["N", 0.3333, 0.1667, 0.5164], ["N", 0.5, 0.5, 0.5164], ["N", 0.6667, 0.8333, 0.5164], ["N", 0.5, 0.0, 0.5164], ["N", 0.6667, 0.3333, 0.5164], ["N", 0.8333, 0.6667, 0.5164], ["N", 0.8333, 0.1667, 0.5164], ["Ga", 0.0, 0.5, 0.4757], ["Ga", 0.1667, 0.8333, 0.4757], ["Ga", 0.0, 0.0, 0.4757], ["Ga", 0.1667, 0.3333, 0.4757], ["Ga", 0.3333, 0.6667, 0.4757], ["Ga", 0.3333, 0.1667, 0.4757], ["Ga", 0.5, 0.5, 0.4757], ["Ga", 0.6667, 0.8333, 0.4757], ["Ga", 0.5, 0.0, 0.4757], ["Ga", 0.6667, 0.3333, 0.4757], ["Ga", 0.8333, 0.6667, 0.4757], ["Ga", 0.8333, 0.1667, 0.4757], ["N", 0.1667, 0.6667, 0.4624], ["N", 0.3333, 1.0, 0.4624], ["N", 0.1667, 0.1667, 0.4624], ["N", 0.3333, 0.5, 0.4624], ["N", 0.5, 0.8333, 0.4624], ["N", 0.5, 0.3333, 0.4624], ["N", 0.6667, 0.6667, 0.4624], ["N", 0.8333, 1.0, 0.4624], ["N", 0.6667, 0.1667, 0.4624], ["N", 0.8333, 0.5, 0.4624], ["N", 0.0, 0.8333, 0.4624], ["N", 1.0, 0.3333, 0.4624], ["Ga", 0.1667, 0.6667, 0.4217], ["Ga", 0.3333, 1.0, 0.4217], ["Ga", 0.1667, 0.1667, 0.4217], ["Ga", 0.3333, 0.5, 0.4217], ["Ga", 0.5, 0.8333, 0.4217], ["Ga", 0.5, 0.3333, 0.4217], ["Ga", 0.6667, 0.6667, 0.4217], ["Ga", 0.8333, 1.0, 0.4217], ["Ga", 0.6667, 0.1667, 0.4217], ["Ga", 0.8333, 0.5, 0.4217], ["Ga", 0.0, 0.8333, 0.4217], ["Ga", 1.0, 0.3333, 0.4217], ["N", 0.0, 0.5, 0.4083], ["N", 0.1667, 0.8333, 0.4083], ["N", 0.0, 0.0, 0.4083], ["N", 0.1667, 0.3333, 0.4083], ["N", 0.3333, 0.6667, 0.4083], ["N", 0.3333, 0.1667, 0.4083], ["N", 0.5, 0.5, 0.4083], ["N", 0.6667, 0.8333, 0.4083], ["N", 0.5, 0.0, 0.4083], ["N", 0.6667, 0.3333, 0.4083], ["N", 0.8333, 0.6667, 0.4083], ["N", 0.8333, 0.1667, 0.4083], ["Ga", 0.0, 0.5, 0.3676], ["Ga", 0.1667, 0.8333, 0.3676], ["Ga", 0.0, 0.0, 0.3676], ["Ga", 0.1667, 0.3333, 0.3676], ["Ga", 0.3333, 0.6667, 0.3676], ["Ga", 0.3333, 0.1667, 0.3676], ["Ga", 0.5, 0.5, 0.3676], ["Ga", 0.6667, 0.8333, 0.3676], ["Ga", 0.5, 0.0, 0.3676], ["Ga", 0.6667, 0.3333, 0.3676], ["Ga", 0.8333, 0.6667, 0.3676], ["Ga", 0.8333, 0.1667, 0.3676], ["N", 0.1667, 0.6667, 0.3543], ["N", 0.3333, 1.0, 0.3543], ["N", 0.1667, 0.1667, 0.3543], ["N", 0.3333, 0.5, 0.3543], ["N", 0.5, 0.8333, 0.3543], ["N", 0.5, 0.3333, 0.3543], ["N", 0.6667, 0.6667, 0.3543], ["N", 0.8333, 1.0, 0.3543], ["N", 0.6667, 0.1667, 0.3543], ["N", 0.8333, 0.5, 0.3543], ["N", 0.0, 0.8333, 0.3543], ["N", 1.0, 0.3333, 0.3543], ["H", 0.3333, 1.0, 0.3331], ["H", 0.1667, 0.1667, 0.3331], ["H", 0.3333, 0.5, 0.3331], ["H", 0.5, 0.8333, 0.3331], ["H", 0.6667, 0.6667, 0.3331], ["H", 0.6667, 0.1667, 0.3331], ["H", 0.8333, 0.5, 0.3331], ["H", 0.0, 0.8333, 0.3331], ["H", 1.0, 0.3333, 0.3331], ["Ga", 0.004, 0.5023, 1.0], ["Ga", 0.172, 0.8318, 0.9993], ["Ga", 0.0012, 0.0014, 0.0004], ["Ga", 0.1737, 0.3354, 1.0], ["Ga", 0.3349, 0.664, 0.9992], ["Ga", 0.334, 0.1649, 0.0015], ["Ga", 0.502, 0.5057, 0.0012], ["Ga", 0.6703, 0.8324, 0.9989], ["Ga", 0.5025, 0.0016, 0.9992], ["Ga", 0.6693, 0.3338, 0.0014], ["Ga", 0.8323, 0.6652, 0.0004], ["Ga", 0.8332, 0.1652, 0.0], ["N", 0.1703, 0.6675, 0.0137], ["N", 0.3354, 0.9978, 0.0139], ["N", 0.1677, 0.1665, 0.0136], ["N", 0.3348, 0.501, 0.0146], ["N", 0.503, 0.8336, 0.0116], ["N", 0.5015, 0.3357, 0.0127], ["N", 0.6697, 0.6694, 0.0144], ["N", 0.8337, 0.0001, 0.0135], ["N", 0.6686, 0.1659, 0.0139], ["N", 0.8369, 0.5012, 0.0134], ["N", 0.0037, 0.8334, 0.0116], ["N", 0.0024, 0.3325, 0.0118], ["Ga", 0.1677, 0.6672, 0.0539], ["Ga", 0.3336, 0.999, 0.0541], ["Ga", 0.1666, 0.1669, 0.0541], ["Ga", 0.3334, 0.5005, 0.0544], ["Ga", 0.5005, 0.8333, 0.0531], ["Ga", 0.5002, 0.334, 0.0539], ["Ga", 0.6671, 0.6676, 0.0544], ["Ga", 0.8327, 0.9997, 0.0539], ["Ga", 0.6666, 0.1658, 0.0541], ["Ga", 0.8342, 0.5005, 0.054], ["Ga", 0.0009, 0.8333, 0.0534], ["Ga", 0.0004, 0.3331, 0.0534], ["N", 0.0, 0.5, 0.0674], ["N", 0.1667, 0.8333, 0.0674], ["N", 0.0, 0.0, 0.0674], ["N", 0.1667, 0.3333, 0.0674], ["N", 0.3333, 0.6667, 0.0674], ["N", 0.3333, 0.1667, 0.0674], ["N", 0.5, 0.5, 0.0674], ["N", 0.6667, 0.8333, 0.0674], ["N", 0.5, 0.0, 0.0674], ["N", 0.6667, 0.3333, 0.0674], ["N", 0.8333, 0.6667, 0.0674], ["N", 0.8333, 0.1667, 0.0674], ["Ga", 0.0, 0.5, 0.1081], ["Ga", 0.1667, 0.8333, 0.1081], ["Ga", 0.0, 0.0, 0.1081], ["Ga", 0.1667, 0.3333, 0.1081], ["Ga", 0.3333, 0.6667, 0.1081], ["Ga", 0.3333, 0.1667, 0.1081], ["Ga", 0.5, 0.5, 0.1081], ["Ga", 0.6667, 0.8333, 0.1081], ["Ga", 0.5, 0.0, 0.1081], ["Ga", 0.6667, 0.3333, 0.1081], ["Ga", 0.8333, 0.6667, 0.1081], ["Ga", 0.8333, 0.1667, 0.1081], ["N", 0.1667, 0.6667, 0.1214], ["N", 0.3333, 1.0, 0.1214], ["N", 0.1667, 0.1667, 0.1214], ["N", 0.3333, 0.5, 0.1214], ["N", 0.5, 0.8333, 0.1214], ["N", 0.5, 0.3333, 0.1214], ["N", 0.6667, 0.6667, 0.1214], ["N", 0.8333, 1.0, 0.1214], ["N", 0.6667, 0.1667, 0.1214], ["N", 0.8333, 0.5, 0.1214], ["N", 0.0, 0.8333, 0.1214], ["N", 1.0, 0.3333, 0.1214], ["Ga", 0.1667, 0.6667, 0.1621], ["Ga", 0.3333, 1.0, 0.1621], ["Ga", 0.1667, 0.1667, 0.1621], ["Ga", 0.3333, 0.5, 0.1621], ["Ga", 0.5, 0.8333, 0.1621], ["Ga", 0.5, 0.3333, 0.1621], ["Ga", 0.6667, 0.6667, 0.1621], ["Ga", 0.8333, 1.0, 0.1621], ["Ga", 0.6667, 0.1667, 0.1621], ["Ga", 0.8333, 0.5, 0.1621], ["Ga", 0.0, 0.8333, 0.1621], ["Ga", 1.0, 0.3333, 0.1621], ["N", 0.0, 0.5, 0.1754], ["N", 0.1667, 0.8333, 0.1754], ["N", 0.0, 0.0, 0.1754], ["N", 0.1667, 0.3333, 0.1754], ["N", 0.3333, 0.6667, 0.1754], ["N", 0.3333, 0.1667, 0.1754], ["N", 0.5, 0.5, 0.1754], ["N", 0.6667, 0.8333, 0.1754], ["N", 0.5, 0.0, 0.1754], ["N", 0.6667, 0.3333, 0.1754], ["N", 0.8333, 0.6667, 0.1754], ["N", 0.8333, 0.1667, 0.1754], ["Ga", 0.0, 0.5, 0.2161], ["Ga", 0.1667, 0.8333, 0.2161], ["Ga", 0.0, 0.0, 0.2161], ["Ga", 0.1667, 0.3333, 0.2161], ["Ga", 0.3333, 0.6667, 0.2161], ["Ga", 0.3333, 0.1667, 0.2161], ["Ga", 0.5, 0.5, 0.2161], ["Ga", 0.6667, 0.8333, 0.2161], ["Ga", 0.5, 0.0, 0.2161], ["Ga", 0.6667, 0.3333, 0.2161], ["Ga", 0.8333, 0.6667, 0.2161], ["Ga", 0.8333, 0.1667, 0.2161], ["N", 0.1667, 0.6667, 0.2295], ["N", 0.3333, 1.0, 0.2295], ["N", 0.1667, 0.1667, 0.2295], ["N", 0.3333, 0.5, 0.2295], ["N", 0.5, 0.8333, 0.2295], ["N", 0.5, 0.3333, 0.2295], ["N", 0.6667, 0.6667, 0.2295], ["N", 0.8333, 1.0, 0.2295], ["N", 0.6667, 0.1667, 0.2295], ["N", 0.8333, 0.5, 0.2295], ["N", 0.0, 0.8333, 0.2295], ["N", 1.0, 0.3333, 0.2295], ["H", 0.3333, 1.0, 0.2507], ["H", 0.1667, 0.1667, 0.2507], ["H", 0.3333, 0.5, 0.2507], ["H", 0.5, 0.8333, 0.2507], ["H", 0.6667, 0.6667, 0.2507], ["H", 0.6667, 0.1667, 0.2507], ["H", 0.8333, 0.5, 0.2507], ["H", 0.0, 0.8333, 0.2507], ["H", 1.0, 0.3333, 0.2507], ["O", 0.3203, 0.1266, 0.9643], ["O", 0.2022, 0.0133, 0.9151], ["O", 0.837, 0.6817, 0.6221], ["O", 0.3266, 0.3495, 0.7401], ["Ta", 0.5109, 0.8419, 0.9064], ["O", 0.0938, 0.3983, 0.7287], ["O", 0.0403, 0.856, 0.6739], ["O", 0.3435, 0.1558, 0.8747], ["Ta", 0.1671, 0.6422, 0.9372], ["Ta", 0.0016, 0.6778, 0.6452], ["Ta", 0.8523, 0.0123, 0.9379], ["O", 0.3016, 0.1115, 0.7587], ["O", 0.4033, 0.3666, 0.8042], ["Ca", 0.5999, 0.6151, 0.7619], ["Ta", 0.4261, 0.3707, 0.6976], ["O", 0.2839, 0.3031, 0.9103], ["O", 0.0483, 0.979, 0.7199], ["O", 0.1711, 0.214, 0.8558], ["O", 0.9559, 0.0596, 0.6735], ["O", 0.7936, 0.6503, 0.9629], ["O", 0.3379, 0.7044, 0.6217], ["O", 0.6698, 0.0136, 0.9178], ["O", 0.1076, 0.2549, 0.7856], ["O", 0.4613, 0.4102, 0.8601], ["Ta", 0.5454, 0.8524, 0.7108], ["O", 0.9486, 0.4125, 0.8612], ["O", 0.81, 0.1431, 0.9602], ["O", 0.5035, 0.163, 0.9183], ["O", 0.5052, 0.0239, 0.9608], ["O", 0.7773, 0.6273, 0.9074], ["O", 0.3434, 0.8367, 0.9171], ["O", 0.3341, 0.9947, 0.6669], ["Ta", 0.9823, 0.1919, 0.6415], ["O", 0.5094, 0.963, 0.7338], ["O", 0.5349, 0.5001, 0.6199], ["O", 0.6527, 0.7635, 0.7978], ["O", 0.2027, 0.8272, 0.9599], ["O", 0.6836, 0.3178, 0.9639], ["O", 0.708, 0.7668, 0.8543], ["Ta", 0.3716, 0.99, 0.7557], ["O", 0.3455, 0.5357, 0.7728], ["O", 0.5111, 0.2768, 0.6748], ["Ta", 0.2779, 0.6607, 0.7845], ["Ta", 0.2641, 0.2529, 0.7773], ["O", 0.8586, 0.5655, 0.6707], ["O", 0.7876, 0.8459, 0.9132], ["O", 0.506, 0.6798, 0.9192], ["O", 0.6473, 0.7891, 0.6229], ["O", 0.5264, 0.4666, 0.921], ["O", 0.894, 0.6421, 0.8621], ["O", 0.7377, 0.9449, 0.7093], ["Ta", 0.3432, 0.2335, 0.8357], ["O", 0.5164, 0.8345, 0.8692], ["O", 0.6988, 0.8376, 0.9601], ["Ta", 0.677, 0.6614, 0.9371], ["O", 0.2231, 0.5245, 0.9169], ["O", 0.6288, 0.2851, 0.6211], ["O", 0.0079, 0.9391, 0.8756], ["Ta", 0.332, 0.009, 0.9391], ["O", 0.5008, 0.6872, 0.7279], ["Ca", 0.0066, 0.3426, 0.8188], ["Ta", 0.8783, 0.4832, 0.8848], ["O", 0.0355, 0.6098, 0.9085], ["O", 0.3091, 0.8579, 0.7835], ["O", 0.839, 0.5032, 0.7224], ["O", 0.4003, 0.7079, 0.8179], ["O", 0.141, 0.3303, 0.6222], ["O", 0.9951, 0.0356, 0.622], ["Ta", 0.6778, 0.1955, 0.9375], ["O", 0.3176, 0.64, 0.9613], ["O", 0.2245, 0.1142, 0.8088], ["O", 0.4937, 0.1875, 0.8308], ["O", 0.6359, 0.9938, 0.8211], ["O", 0.9676, 0.3017, 0.6684], ["O", 0.2593, 0.6645, 0.7441], ["Ta", 0.1939, 0.9869, 0.6954], ["O", 0.9914, 0.12, 0.911], ["O", 0.8265, 0.1614, 0.6207], ["O", 0.7759, 0.7557, 0.6735], ["O", 0.5064, 0.5527, 0.9641], ["Ta", 0.4927, 0.3329, 0.8913], ["O", 0.9869, 0.543, 0.6211], ["Ta", 0.3281, 0.8218, 0.6473], ["O", 0.5751, 0.4484, 0.7244], ["Ta", 0.6663, 0.6518, 0.6404], ["O", 0.5748, 0.5268, 0.6747], ["O", 0.5469, 0.1283, 0.7741], ["O", 0.9796, 0.0146, 0.9626], ["Ta", 0.3411, 0.4698, 0.9358], ["O", 0.2698, 0.182, 0.6933], ["Ta", 0.4719, 0.1702, 0.6421], ["Ta", 0.148, 0.1247, 0.8907], ["O", 0.26, 0.9121, 0.7223], ["O", 0.7866, 0.2901, 0.8098], ["Ta", 0.8891, 0.9132, 0.697], ["O", 0.338, 0.177, 0.6215], ["O", 0.0309, 0.5298, 0.9623], ["O", 0.4661, 0.9946, 0.6242], ["O", 0.2233, 0.3528, 0.9629], ["Ca", 0.9813, 0.4554, 0.697], ["Ta", 0.7496, 0.5758, 0.7039], ["Ta", 0.8434, 0.7663, 0.8773], ["O", 0.6701, 0.378, 0.8801], ["Ta", 0.5879, 0.8059, 0.8284], ["O", 0.8106, 0.3257, 0.9143], ["Ta", 0.2766, 0.5016, 0.7323], ["Ta", 0.6134, 0.1481, 0.8101], ["O", 0.793, 0.731, 0.726], ["O", 0.1106, 0.5475, 0.7985], ["O", 0.1567, 0.6883, 0.6669], ["O", 0.3295, 0.4715, 0.6948], ["O", 0.4562, 0.8248, 0.676], ["O", 0.1674, 0.8276, 0.6231]]}, "definitions": "The barrier for holes is the channel's valence edge less the insulator's, and that for electrons is the insulator's conduction edge less the channel's. By our own rule, the glass's valence edge passes over one filled level for every 20 anions, which in oxides usually puts it 0.2 to 0.7 eV under the highest, and with nitrogen can put it further. Its conduction edge passes over up to as many empty levels that are spread over fewer than ten atoms.", "run_times": ["r²SCAN and HSE06 on the channel's crystal (4 atoms): 11 s on 16 vCPUs (Intel Xeon).", "melt, quench and vibrations of the glass with PET-MAD, 6 runs (97 atoms): 1,862 to 2,019 s each on 4 vCPUs (AMD EPYC).", "r²SCAN relaxation of the glass in the DFT code, 6 runs (97 atoms): 222 to 972 s each on 16 vCPUs (Intel Xeon).", "levels of the glass in the DFT code, once with HSE06 and twice with dielectric-dependent PBE0, 6 runs (97 atoms): 283 to 725 s each on 16 vCPUs (Intel Xeon).", "melt and quench of the insulator on the channel with PET-MAD, 10 runs (281 atoms): 801 to 2,322 s each on 16 vCPUs (AMD EPYC, Intel Xeon).", "r²SCAN relaxation of the stack in the DFT code, 10 runs (371 atoms): 545 to 1,282 s each on 16 vCPUs (Intel Xeon)."]}